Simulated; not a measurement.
{"formula": "RaH2Cl4", "space_group": "Fddd", "property": "relaxed structure and formation energy", "method": {"name": "r²SCAN+rVV10", "program": "dft", "known_error": "On compounds with a large volume per atom in our tests, it missed measured formation enthalpies by 0.06 eV per atom and volumes by 1.7% on average."}, "notes": ["A learned potential took the relaxation's first steps, and DFT finished it. No distortion of lower symmetry was looked for, except any that an order of spins or orbitals brings, so the crystal may be unstable against one.", "The values with spin–orbit coupling rest on a further run, with no atom moved. All the others leave it out.", "The hull is built from a list of measured and predicted phases of these elements, in the same method. Most of those were relaxed by a learned potential and then loosely by DFT, which in a few left the potential's cell as it was.", "The formation energy leaves out zero-point energy, which matters with so much hydrogen.", "The formation energy is relative to bcc Ra, H₂ molecules and Cl₂ molecules.", "Our list of phases has no other structure of this formula, so none was compared.", "Nearly all the compounds of Ra from which the hull is built are copies of like elements' compounds, so a missing competing phase is likelier than usual.", "Radium has no stable isotope, so this crystal is radioactive.", "The gap of a halide in r²SCAN+rVV10 is typically 25 to 35% too narrow, by our tests."], "structure": {"origin_choice": 2, "cell": {"a": 7.266, "b": 14.154, "c": 14.35}, "sites": [["Ra", "8a", 0.125, 0.125, 0.125], ["H", "16g", 0.125, 0.125, 0.5106], ["Cl", "32h", 0.0204, 0.295, 0.9857]], "relaxed_in": "r²SCAN+rVV10", "before_relaxation": {"source": "a guess, made by putting other elements into another crystal's structure, with its cell estimated from like compounds, by learned potentials and a fit to DFT's volumes", "space_group": "Fddd", "origin_choice": 2, "cell": {"a": 7.364, "b": 14.073, "c": 14.462}, "sites": [["Ra", "8a", 0.125, 0.125, 0.125], ["H", "16g", 0.125, 0.125, 0.5143], ["Cl", "32h", 0.0214, 0.2953, 0.9838]]}}, "values": {"formation_energy_eV_per_atom": -1.576, "energy_above_hull_meV_per_atom": 59, "cohesive_energy_eV_per_atom": 3.23, "band_gap_eV": 6.08, "gap_is_direct": true, "least_direct_gap_eV": 6.08, "density_g_per_cm3": 3.33, "volume_Å3_per_atom": 26.35, "magnetic_order": "none", "formation_energy_with_spin_orbit_eV_per_atom": -1.574, "band_gap_with_spin_orbit_eV": 6.07, "least_direct_gap_with_spin_orbit_eV": 6.07, "dimensions_of_bonding": 3, "is_polar": false, "nearest_neighbours_Å": {"H–Cl": 1.55, "Ra–Cl": 3.22}, "neighbours": {"Ra": "8 Cl (4 at 3.22 and 4 at 3.23 Å)", "H": "2 Cl at 1.55 Å (176° apart)", "Cl": "1 H at 1.55 Å and 2 Ra at 3.22 and 3.23 Å (Ra–Cl–Ra 112°)"}, "lowest_mixture_of_other_formulas": [{"formula": "HCl", "space_group": "Cmc2_1", "share_of_atoms": 0.571, "formation_energy_eV_per_atom": -0.632, "structure_is_from": "the Materials Project"}, {"formula": "RaCl2", "space_group": "Pnma", "share_of_atoms": 0.429, "formation_energy_eV_per_atom": -2.971, "structure_is_by_analogy": true}], "energy_above_that_mixture_meV_per_atom": 59}, "notes_on_the_results": {"notes": ["Through its 8 Cl, Ra shares edges with 4 Ra.", "The relaxed crystal is itself among the listed phases, one built by analogy with a form of BaH₂Cl₄.", "No moments survive from a start with parallel spins.", "The band gap is direct, at Γ."]}, "run_times": {"relaxation_and_ground_state": ["The learned potential PET-MAD, first guess at the structure, which DFT may not use (14 atoms): 10 s on 4 vCPUs (AMD EPYC).", "r²SCAN+rVV10 single point, 2 runs (14 atoms): 26 s (3×3×3 k-mesh) and 99 s (32 k-points, spin-polarised) on 4 vCPUs (Intel Xeon).", "r²SCAN+rVV10 single point (14 atoms, 5×5×5 k-mesh): 11 s on 16 vCPUs (AMD EPYC).", "r²SCAN+rVV10 relaxation (14 atoms, 32 k-points, 6 steps): 97 s on 16 vCPUs (Intel Xeon).", "r²SCAN+rVV10 single point with band energies (14 atoms, 32 k-points, bands at 45 k-points): 17 s on 16 vCPUs (Intel Xeon).", "r²SCAN+rVV10 single point with band energies (14 atoms, 32 k-points, bands at 4 k-points): 31 s on 4 vCPUs (Intel Xeon).", "r²SCAN+rVV10+SOC single point with band energies (14 atoms, 3×3×3 k-mesh, bands at 10 k-points): 55 s on 16 vCPUs (Intel Xeon).", "Together these used 59 vCPU-minutes."]}}